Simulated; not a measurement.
{"formula": "ZnMn2GeO6", "space_group": "R3", "property": "electronic permittivity and Born charges", "method": {"name": "HSE06 perturbation theory, with the ions held, on the structure from r²SCAN+U (U = 1.7 eV on Mn), in its magnetic order", "program": "dft", "known_error": "In our tests of HSE06 on 15 magnetic insulators, beside four in which it gave no value or didn't finish, the electronic permittivity was typically 6% from the measured one, and no crystal's mean error was much over 10%, except in two compounds of Eu, whose values were 20 and 51% too high."}, "notes": ["The indices and the reflectance, at normal incidence, hold well below the gap and above the vibrations, and the polarisability is by Clausius and Mossotti's relation. A single permittivity is a mean over directions, and the single index and the reflectance follow from the mean electronic permittivity. The principal indices are listed lowest first, and the birefringence is their spread.", "Tensors have x along a and y in the plane of a and b, and a Born tensor is that of the atom at its site's listed position, with a row for each direction of the field. An element's sites are numbered in the structure's order.", "The structure's stability wasn't tested in HSE06.", "The remaining notes are on the crystal's structure and ground state.", "In our tests on oxides, the gap in r²SCAN with a U missed measured ones by 0.5 eV on average, and was about as often too wide as too narrow.", "r²SCAN+U can choose the wrong magnetic order, or give one to a crystal that really has none."], "caution": "Some of these results are doubtful; see the notes after them.", "structure": {"cell": {"a": 5.006, "c": 14.034}, "sites": [["Zn", "3a", 0, 0, 0], ["Mn", "3a", 0, 0, 0.2114], ["Mn", "3a", 0, 0, 0.7312], ["Ge", "3a", 0, 0, 0.5273], ["O", "9b", 0.0116, 0.3789, 0.7954], ["O", "9b", 0.043, 0.6917, 0.2806]], "relaxed_in": "r²SCAN+U (U = 1.7 eV on Mn)", "starting_structure": "a calculated one from the Alexandria database"}, "values": {"electronic_permittivity": 5.74, "refractive_index": 2.39, "principal_refractive_indices": [2.308, 2.437, 2.437], "birefringence": 0.129, "reflectance_below_the_gap": 0.169, "electronic_polarisability_Å3_per_formula_unit": 14.8, "electronic_permittivity_tensor": [[5.94, 0, 0], [0, 5.94, 0], [0, 0, 5.33]], "born_charges_e": [{"site": "Zn", "mean": 2.51, "tensor": [[2.3, -0.16, 0], [0.16, 2.3, 0], [0, 0, 2.93]]}, {"site": "Mn1", "mean": 3.81, "tensor": [[4.23, -0.42, 0], [0.42, 4.23, 0], [0, 0, 2.96]]}, {"site": "Mn2", "mean": 2.67, "tensor": [[2.61, 0.07, 0], [-0.07, 2.61, 0], [0, 0, 2.8]]}, {"site": "Ge", "mean": 3.94, "tensor": [[4.7, -0.23, 0], [0.23, 4.7, 0], [0, 0, 2.41]]}, {"site": "O1", "mean": -2.17, "tensor": [[-2.2, -0.41, 0.08], [-0.86, -2.32, -0.62], [0.08, -0.66, -1.98]]}, {"site": "O2", "mean": -2.14, "tensor": [[-2.27, 0.6, -0.15], [0.55, -2.44, 0.55], [-0.04, 0.77, -1.72]]}]}, "ground_state": {"method": "r²SCAN+U", "program": "dft", "energy_above_hull_meV_per_atom": 43, "magnetic_order": "ferromagnetic"}, "notes_on_the_results": {"notes": ["Where the gap without exact exchange is narrow or closed, as it is here, HSE06's electronic permittivity can be far off.", "The remaining notes are on the crystal's structure and ground state.", "The gap depends on the magnetic order: on the k-points of the final runs in r²SCAN+U, an order with opposed spins at +0.6 meV per Mn has a gap about 0.4 eV wider than the given order's."]}, "run_times": {"this_property": ["HSE06 single point (10 atoms, 98 k-points, spin-polarised): 29 s on 16 vCPUs (Intel Xeon).", "HSE06 DFPT permittivity and Born charges with their ground state (10 atoms, 98 k-points, further k-points of its own for the field's response, spin-polarised): 4.3 min on 32 vCPUs (Intel Xeon).", "Together these used 2.4 vCPU-hours."]}}